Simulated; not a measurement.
{"formula": "Ca3YRhO6", "space_group": "R-3c", "property": "spin–orbit splittings at the band edges", "method": {"name": "r²SCAN with spin–orbit coupling", "program": "dft", "known_error": "In our tests on 11 semiconductors with no atom heavier than tellurium, r²SCAN's split-off energies were typically 5% under the measured ones (in Carrier and Wei, arXiv:cond-mat/0403409), while its gaps are usually too narrow, and its spin splittings have had only one test against measurement (Sakano et al., arXiv:1205.3005)."}, "notes": ["The bands, and so the gap, were made self-consistent with spin–orbit coupling, with no atom moved.", "The crystal has an inversion, which with time reversal keeps every level twofold, so no band's spins are split.", "Coordinates of k are in the reciprocal axes of the conventional cell.", "The remaining notes are on the crystal's structure and ground state.", "In our tests on compounds of Rh, Ir, Pd, Pt or Au with oxygen or a halogen, the gap in r²SCAN was typically 30 to 50% narrower than HSE06's, which may itself be too wide."], "values": {"r²SCAN_gap_without_the_coupling_eV": 2.61, "r²SCAN_gap_with_the_coupling_eV": 2.61, "valence_top_at": "zone-boundary point k = (0.5, 0.5, 0)", "conduction_bottom_at": "near k = (0.33, 0, 0.58)", "valence_spin_splitting_meV": 0, "valence_spin_splitting_coefficient_α_eV_Å": 0, "conduction_spin_splitting_meV": 0, "conduction_spin_splitting_coefficient_α_eV_Å": 0}, "structure": {"cell": {"a": 9.339, "c": 11.086}, "sites": [["Ca", "18e", 0.3682, 0, 0.25], ["Y", "6a", 0, 0, 0.25], ["Rh", "6b", 0, 0, 0], ["O", "36f", 0.0281, 0.1894, 0.3892]], "relaxed_in": "r²SCAN", "starting_structure": "a guess, made by putting other elements into a known structure and scaling its cell"}, "ground_state": {"method": "r²SCAN", "program": "dft", "energy_above_hull_meV_per_atom": 37, "magnetic_order": "none"}, "notes_on_the_results": {"notes": ["Without the coupling, neither edge is a threefold level that lies clear of the other bands, so no split-off energy is given."]}, "run_times": {"this_property": ["r²SCAN+SOC single point with band energies (22 atoms, 32 k-points, with a search for the band edges over many further k-points): 19 s on 16 vCPUs (AMD EPYC)."]}}